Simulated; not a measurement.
{"formula": "RbPbSnBr5", "space_group": "C2/c", "property": "electric field gradients and quadrupole couplings", "method": {"name": "r²SCAN+rVV10", "program": "dft", "known_error": "In our tests on 74 crystals, 83 quadrupole couplings of various elements lay typically 10% from the measured ones, and within 25% four times in five, though small ones can be far off."}, "notes": ["The gradients are for atoms at rest. Vzz is the tensor's principal value of largest size. A coupling is the size of eQVzz/h, for the isotope's tabulated quadrupole moment Q (Stone, IAEA, INDC(NDS)-0833, 2021). A site's number counts its element's sites in the structure's order.", "Spin–orbit coupling is left out, which can move the gradients at and beside Pb and Sn. In our tests it moved some heavy elements' by next to nothing, and Bi's in Bi₂Se₃ by over half.", "We haven't compared a gradient at Pb with measurement, so the known error doesn't cover it.", "The remaining notes are on the crystal's structure and ground state.", "Without spin–orbit coupling, the gap in r²SCAN+rVV10 of a halide of Tl or Pb is typically about 10% too narrow.", "With spin–orbit coupling a gap in r²SCAN+rVV10 is usually too narrow, so it needn't be nearer the real one than the gap without."], "caution": "Some of these results are doubtful; see the notes after them.", "structure": {"cell": {"a": 10.768, "b": 11.817, "c": 10.433, "beta": 113.21}, "sites": [["Rb", "4e", 0, 0.0932, 0.25], ["Pb", "4c", 0.25, 0.25, 0], ["Sn", "4e", 0, 0.5075, 0.25], ["Br", "4e", 0, 0.8048, 0.25], ["Br", "8f", 0.0199, 0.3415, 0.0739], ["Br", "8f", 0.2068, 0.0129, 0.0861]], "relaxed_in": "r²SCAN+rVV10", "starting_structure": "a calculated one from the Alexandria database"}, "values": {"sites": {"Rb": {"Vzz_1e21_V_per_m2": 2.95, "asymmetry": 0.04, "isotope": "87Rb", "quadrupole_coupling_size_MHz": 9.53, "highest_NQR_line_MHz": 4.77}, "Pb": {"Vzz_1e21_V_per_m2": 14.1, "asymmetry": 0.41}, "Sn": {"Vzz_1e21_V_per_m2": -5.88, "asymmetry": 0.85}, "Br1": {"Vzz_1e21_V_per_m2": 21.1, "asymmetry": 0.48, "Vzz_axis": "at 14° to its shortest bond (to Pb)", "isotope": "79Br", "quadrupole_coupling_size_MHz": 157, "highest_NQR_line_MHz": 81.6}, "Br2": {"Vzz_1e21_V_per_m2": 22.3, "asymmetry": 0.16, "Vzz_axis": "at 13° to its shortest bond (to Sn)", "isotope": "79Br", "quadrupole_coupling_size_MHz": 166, "highest_NQR_line_MHz": 83.4}, "Br3": {"Vzz_1e21_V_per_m2": -9.84, "asymmetry": 0.28, "Vzz_axis": "at 88° to its shortest bond (to Sn)", "isotope": "79Br", "quadrupole_coupling_size_MHz": 73.5, "highest_NQR_line_MHz": 37.2}}}, "ground_state": {"method": "r²SCAN+rVV10", "program": "dft", "energy_above_hull_meV_per_atom": 81, "magnetic_order": "none"}, "notes_on_the_results": {"notes": ["By Löwdin's projections, Br1's p orbital along the axis of Vzz holds 1.67 electrons, and the two across it 1.90 each on average; Br2's p orbital along the axis of Vzz holds 1.63 electrons, and the two across it 1.89 each on average; Br3's p orbital along the axis of Vzz holds 1.92 electrons, and the two across it 1.78 each on average. These counts move charge from anions to cations, so they compare only between sites with like neighbours, and to about 0.03 electron. In our tests such counts followed large changes of a gradient, but not always those of about 10%.", "Where the asymmetry is near 1, Vzz's sign and axis say little."]}, "run_times": {"this_property": ["r²SCAN+rVV10 single point with electric field gradients (16 atoms, 96 k-points): 19 s on 16 vCPUs (Intel Xeon).", "r²SCAN+rVV10 single point (16 atoms, 96 k-points): 29 s on 16 vCPUs (Intel Xeon).", "Together these used 13 vCPU-minutes."]}}